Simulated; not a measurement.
{"material": "R-3c Zr₃O(11-23) on Fm-3m NbC(100)", "family": "joints between two conductors", "design": {"substrate": "NbC", "film": "Zr3O", "fit": 1}, "method": "One abrupt interface between two stoichiometric slabs in vacuum, at 0 K, with the film strained to the substrate. Indices are on the axes of each space group's standard setting. Each crystal was relaxed beforehand in r²SCAN+rVV10 in VASP. The learned potential PET-MAD ranked its faces and endings, and with D3 chose the arrangement, and but for magnetic metals and some other magnets set the film's thinning and inner displacements and each slab's far face, which DFT holds as they are. r²SCAN+rVV10 in our DFT code (PAW, 480 eV, dipole correction) relaxed up to 6 Å on each side of the interface, and the same atoms of each slab alone, for up to three pairs of endings. The values are those of the pair with the highest work of separation less the cost of its two cuts, which is the potential's less what the bare slabs gain in DFT.", "check_against_measurements": {"summary": "The works were compared with published values for 30 pairs. The 6 pairs of solid elements, whose values rest on estimated surface energies, were 0.27 J/m² off (root mean square), but the 24 of a metal on a carbide, nitride or boride, mostly measured as liquid drops and then raised by 28% (the median by which the solid metals' calculated surface energies exceed their liquids' measured surface tensions), were 1.3 J/m² too high on average, and their differences hardly beat predicting none (1.15 against 1.26 J/m²). The work functions of 41 faces, nearly all of elements, were 0.31 eV off, and 0.11 eV too low on average. Works between other compounds, and the distance, are unchecked. About a fifth of the library was added after this comparison: most of its magnets, ordered alloys and semimetals, every crystal of over 24 atoms, and those with Pr, Nd or a noble gas.", "properties": {"work of separation": {"bar": "missed, with an error in a change of 1.18 J/m², against a bar of 0.45 and 1.44 for predicting no change", "least_change_taken_as_resolved": "1.45 J/m²"}, "contact potential": {"bar": "missed, with an error in a change of 0.41 eV, against a bar of 0.30 and 0.82 for predicting no change", "least_change_taken_as_resolved": "0.45 eV"}}}, "warnings": ["Nothing tests how far the two crystals would react in time, or whether this interface could be grown. Other faces, endings or oxygen contents can give very different values."], "substrate": {"formula": "NbC", "space_group": "Fm-3m", "lattice_lengths_A": [4.475, 4.475, 4.475], "face": "(100)", "cells_in_the_ending": 1, "outer_planes_before_relaxing": "NbC, NbC at 2.2 Å", "on_the_relaxed_bare_face": "each element's outermost atom lies at a depth of 0.0 Å for C and 0.2 Å for Nb", "bare_work_function_eV": 3.69}, "film": {"formula": "Zr3O", "space_group": "R-3c", "lattice_lengths_A": [5.644, 5.644, 15.541], "face": "(11-23)", "cells_in_the_ending": 1, "outer_planes_before_relaxing": "Zr₃O, Zr₃ at 0.4 Å, O at 1.5 Å, Zr₃O at 2.5 Å", "on_the_relaxed_bare_face": "each element's outermost atom lies at a depth of 0.0 Å for O and 0.0 Å for Zr", "note": "The lattice lengths are the unstrained crystal's, and the bare levels the strained film's.", "bare_work_function_eV": 3.81}, "fit": "1 cell of Zr₃O(11-23) on 6 of NbC(100), with [01-1-1] along [011], in 60.1 Å² and 112 atoms; the film is strained by +5.0% and −0.7% in the plane and −1.3% along its normal", "values": {"work_of_separation_J_per_m2": 3.62, "shortest_distance_across_A": 2.22, "contact_potential_eV": 0.12}, "standard_errors": {}, "definitions": {"work_of_separation_J_per_m2": "The energy to part the interface into two relaxed slabs, with the film still strained.", "shortest_distance_across_A": "The shortest distance between an atom of the substrate and one of the film.", "contact_potential_eV": "The film's work function less the substrate's, on the bare faces that join."}, "search": ["the learned potential PET-MAD, with D3's dispersion, relaxed 32 placings of 2 pairs of endings, and has a work of separation of 3.86 J/m² for this one", "NbC ends, before relaxing and in one cell of its face, in NbC, NbC at 2.2 Å", "Zr₃O ends, before relaxing and in one cell of its face, in Zr₃O, Zr₃ at 0.4 Å, O at 1.5 Å, Zr₃O at 2.5 Å"], "other_endings": ["in the same DFT with Zr₃O ending in O, Zr₃O at 1.1 Å, Zr₃ at 1.4 Å, O at 2.5 Å, which ranks 0.15 J/m² behind: contact potential −0.01 eV and work of separation 3.46 J/m², with a bare work function of 3.67 eV for Zr₃O and Zr–C nearest across (its joined cell's furthest atom, of O, moved 2.25 Å; less sure, for a rearranged joined cell)"], "bonding": "shortest distance across 2.22 Å (Zr–C, the film's atom first); contacts within 1.17 times their covalent radii and 0.7 Å of both atoms' shortest: Zr–C 13.3 per nm² at 2.22–2.67 Å, O–Nb 1.7 per nm² at 2.41 Å, Zr–Nb 6.7 per nm² at 2.93–3.13 Å", "structure": {"cell_A": [[-6.329, 0.0, 0.0], [-3.164, -9.493, 0.0], [0.0, 0.0, 38.4]], "symbols": "Nb C Nb C Nb C Nb C Nb C Nb C Nb C Nb C Nb C Nb C Nb C Nb C Nb C Nb C Nb C Nb C Nb C Nb C Nb C Nb C Nb C Nb C Nb C Nb C Nb C Nb C Nb C Nb C Nb C Nb C Nb C Nb C Nb C Nb C Nb C Nb C O Zr Zr Zr O Zr Zr Zr O Zr Zr Zr O Zr Zr Zr O Zr Zr Zr O Zr Zr Zr O Zr Zr Zr O Zr Zr Zr O Zr Zr Zr O Zr Zr Zr", "substrate_atoms": 72, "positions_from_the_learned_potential_A": [[-4.74, -4.74, 7.24], [-6.32, -6.33, 7.02], [-6.33, -6.33, 9.36], [-4.74, -4.75, 9.31], [-4.75, -4.75, 11.56], [-6.33, -6.33, 11.56], [-6.32, -6.33, 13.82], [-4.74, -4.75, 13.8], [-4.74, -4.72, 16.06], [-6.32, -6.35, 16.02], [-6.34, -6.34, 18.14], [-4.75, -4.74, 18.27], [-4.74, -1.58, 7.24], [-6.32, -3.16, 7.02], [-6.33, -3.16, 9.36], [-4.74, -1.58, 9.31], [-4.75, -1.58, 11.56], [-6.33, -3.16, 11.56], [-6.33, -3.17, 13.83], [-4.74, -1.58, 13.84], [-4.74, -1.58, 16.1], [-6.32, -3.16, 16.04], [-6.3, -3.16, 18.17], [-4.75, -1.58, 18.65], [-7.91, -4.74, 7.24], [-3.16, -6.33, 7.02], [-3.16, -6.33, 9.36], [-7.91, -4.75, 9.31], [-7.91, -4.75, 11.56], [-3.16, -6.33, 11.56], [-3.16, -6.32, 13.81], [-7.9, -4.75, 13.81], [-7.89, -4.73, 16.08], [-3.17, -6.32, 16.03], [-3.16, -6.32, 18.18], [-7.88, -4.73, 18.34], [-1.58, -1.58, 7.24], [-3.16, -3.16, 7.02], [-3.16, -3.16, 9.36], [-1.58, -1.58, 9.31], [-1.58, -1.58, 11.56], [-3.16, -3.16, 11.56], [-3.15, -3.16, 13.8], [-1.58, -1.58, 13.84], [-1.58, -1.58, 16.11], [-3.15, -3.16, 16.0], [-3.13, -3.2, 18.14], [-1.58, -1.56, 18.63], [-4.74, -7.91, 7.24], [-6.32, -9.49, 7.02], [-3.16, -0.0, 9.36], [-4.74, -7.91, 9.31], [-4.75, -7.91, 11.56], [-6.33, -9.49, 11.56], [-6.32, -9.49, 13.83], [-4.74, -7.91, 13.8], [-4.73, -7.94, 16.06], [-6.33, -9.49, 16.02], [-6.37, -9.49, 18.14], [-4.77, -7.93, 18.29], [-7.91, -7.91, 7.24], [-9.49, -9.49, 7.02], [-6.33, -0.0, 9.36], [-7.91, -7.91, 9.31], [-7.91, -7.91, 11.56], [-6.33, -0.0, 11.56], [-9.49, -9.49, 13.81], [-7.91, -7.91, 13.81], [-7.95, -7.91, 16.07], [-6.32, -0.02, 16.01], [-3.17, -9.46, 18.15], [-7.92, -7.92, 18.33], [-2.31, -2.6, 31.38], [-5.58, -0.04, 30.42], [-6.82, -3.28, 30.6], [-7.61, -6.34, 30.46], [-5.67, -5.19, 30.54], [-3.6, -3.93, 30.34], [-2.46, -0.89, 30.21], [-4.49, -7.04, 30.09], [-8.86, -7.67, 29.17], [-5.76, -5.04, 28.17], [-6.91, -8.28, 28.19], [-4.64, -1.93, 28.17], [-2.61, -0.72, 27.96], [-3.75, -9.02, 27.78], [-2.65, -5.87, 27.78], [-1.49, -2.65, 27.72], [-5.88, -3.25, 26.76], [-2.84, -0.61, 25.74], [-3.95, -3.85, 25.76], [-4.9, -6.97, 25.72], [-2.85, -5.8, 25.53], [-7.13, -4.64, 25.34], [-6.02, -1.51, 25.31], [-8.08, -7.76, 25.29], [-6.12, -8.32, 24.29], [-3.07, -5.81, 23.22], [-4.21, -9.0, 23.31], [-1.84, -2.65, 23.23], [-6.21, -1.39, 23.06], [-4.23, -0.19, 22.96], [-6.24, -6.5, 22.88], [-5.01, -3.26, 22.95], [-3.15, -3.9, 21.88], [-6.33, -1.48, 20.75], [-7.78, -4.59, 20.61], [-8.07, -7.86, 20.58], [-6.3, -6.28, 20.65], [-4.6, -4.85, 20.49], [-3.21, -1.75, 20.63], [-4.86, -8.09, 20.49]], "relaxed_positions_A": [[-4.74, -4.74, 7.24], [-6.32, -6.33, 7.02], [-6.33, -6.33, 9.36], [-4.74, -4.75, 9.31], [-4.75, -4.75, 11.56], [-6.33, -6.33, 11.56], [-6.33, -6.33, 13.81], [-4.75, -4.75, 13.77], [-4.74, -4.73, 16.02], [-6.33, -6.33, 16.04], [-6.34, -6.32, 18.17], [-4.74, -4.74, 18.26], [-4.74, -1.58, 7.24], [-6.32, -3.16, 7.02], [-6.33, -3.16, 9.36], [-4.74, -1.58, 9.31], [-4.75, -1.58, 11.56], [-6.33, -3.16, 11.56], [-6.33, -3.17, 13.82], [-4.75, -1.58, 13.8], [-4.74, -1.58, 16.01], [-6.33, -3.17, 16.03], [-6.3, -3.13, 18.15], [-4.75, -1.56, 18.72], [-7.91, -4.74, 7.24], [-3.16, -6.33, 7.02], [-3.16, -6.33, 9.36], [-7.91, -4.75, 9.31], [-7.91, -4.75, 11.56], [-3.16, -6.33, 11.56], [-3.17, -6.33, 13.8], [-7.91, -4.75, 13.78], [-7.91, -4.73, 16.03], [-3.17, -6.33, 16.02], [-3.16, -6.32, 18.14], [-7.88, -4.72, 18.33], [-1.58, -1.58, 7.24], [-3.16, -3.16, 7.02], [-3.16, -3.16, 9.36], [-1.58, -1.58, 9.31], [-1.58, -1.58, 11.56], [-3.16, -3.16, 11.56], [-3.16, -3.18, 13.81], [-1.58, -1.58, 13.8], [-1.59, -1.58, 16.03], [-3.17, -3.16, 15.99], [-3.13, -3.19, 18.11], [-1.58, -1.56, 18.66], [-4.74, -7.91, 7.24], [-6.32, -9.49, 7.02], [-3.16, -0.0, 9.36], [-4.74, -7.91, 9.31], [-4.75, -7.91, 11.56], [-6.33, -9.49, 11.56], [-6.32, -9.5, 13.82], [-4.75, -7.91, 13.77], [-4.74, -7.93, 16.02], [-6.33, -9.49, 16.02], [-6.37, -9.53, 18.13], [-4.77, -7.92, 18.28], [-7.91, -7.91, 7.24], [-9.49, -9.49, 7.02], [-6.33, -0.0, 9.36], [-7.91, -7.91, 9.31], [-7.91, -7.91, 11.56], [-6.33, 0.0, 11.56], [-9.49, -9.47, 13.82], [-7.91, -7.91, 13.78], [-7.92, -7.92, 16.02], [-6.33, -0.0, 16.01], [-3.17, -9.48, 18.12], [-7.93, -7.91, 18.32], [-2.29, -2.6, 31.4], [-5.56, -0.05, 30.44], [-6.8, -3.29, 30.63], [-7.59, -6.35, 30.48], [-5.65, -5.19, 30.57], [-3.58, -3.93, 30.37], [-2.43, -0.89, 30.23], [-4.47, -7.05, 30.11], [-8.83, -7.68, 29.2], [-5.74, -5.04, 28.2], [-6.89, -8.29, 28.22], [-4.61, -1.94, 28.19], [-2.59, -0.73, 27.99], [-3.73, -9.03, 27.8], [-2.62, -5.88, 27.8], [-1.47, -2.66, 27.74], [-5.86, -3.26, 26.78], [-2.82, -0.61, 25.77], [-3.92, -3.86, 25.79], [-4.88, -6.98, 25.74], [-2.82, -5.81, 25.55], [-7.1, -4.64, 25.36], [-6.0, -1.52, 25.33], [-8.06, -7.76, 25.31], [-6.09, -8.32, 24.32], [-3.07, -5.79, 23.25], [-4.19, -8.97, 23.35], [-1.83, -2.63, 23.25], [-6.2, -1.38, 23.08], [-4.2, -0.2, 22.98], [-6.24, -6.5, 22.88], [-4.98, -3.25, 22.97], [-3.13, -3.88, 21.88], [-6.31, -1.45, 20.8], [-7.78, -4.56, 20.61], [-8.06, -7.87, 20.59], [-6.29, -6.28, 20.58], [-4.6, -4.8, 20.49], [-3.23, -1.78, 20.68], [-4.88, -8.08, 20.5]], "largest_force_eV_per_A": 0.05}, "run_times": ["structure search with the learned potential PET-MAD and D3 (112 atoms): 177 s on 16 vCPUs (AMD EPYC).", "r²SCAN+rVV10 relaxation of a slab in our DFT code, 5 runs (40 to 112 atoms): 83 to 642 s each on 16 vCPUs (Intel Xeon).", "r²SCAN+rVV10 single point of a slab in our DFT code, 5 runs (40 to 112 atoms): 40 to 395 s each on 16 vCPUs (Intel Xeon)."]}